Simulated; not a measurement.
{"defect": "a vacancy of O", "place": "5.3 Å into the amorphous In₂O₃ from interface 2, amorphous In₂O₃ over amorphous HfO₂", "stack": "amorphous HfO₂ on amorphous In₂O₃", "series": ["the O vacancy in a stack of amorphous HfO₂ on amorphous In₂O₃, by its depth at interface 2, amorphous In₂O₃ over amorphous HfO₂"], "model": "The clean cell has 250 atoms and is 11.0 × 11.0 Å in the plane. It repeats 14 Å of amorphous In₂O₃ and 12 Å of amorphous HfO₂, with no vacuum. The periodic stack has 14 Å of amorphous In₂O₃ and 12 Å of amorphous HfO₂, with two abrupt interfaces and no hydrogen. Both glasses were melted and quenched together, with walls to keep their cations from mixing, on the learned potential NEP89, and then annealed on the learned potential PET-MAD, while a restraint kept the layers from polarising along the normal. This one was chosen from 8 that r²SCAN relaxed, by their energies, gaps, built-in fields and odd coordinations. r²SCAN aged it by keeping whichever of 420 local disturbances lowered it without ordering the glass further, and relaxed its atoms and its period at a fixed area. It is one model of many possible local structures.", "method": "Plane-wave PAW DFT in our DFT code, with waves that fade out about a cutoff of 510 eV and end at 561, the one k-point (¼, ¼, ¼) and 0.01 eV of Gaussian smearing. The meta-GGA r²SCAN and the screened hybrid HSE06 each relaxed all the atoms, at a fixed lattice. The learned potential PET-MAD, which knows no charge, relaxed 50 starts near this site and proposed 12 forms. Rough neutral single points, and then the relaxed states' orbitals, suggested which charges could be stable with the Fermi level between about -0.2 and 2.3 eV on HSE06's scale below. No charge past ±4 was tried, nor past ±2 in a cell that differs from the clean one only by an O atom or an added H. r²SCAN relaxed the likeliest forms, and some that were built by rule, with the charge +2 or 0. In each charge that it held, it also relaxed any new form among the lowest two that another learned potential found from those forms and 32 or more distortions. That search had two rounds, whose starts and forms are counted together, repeats included. The second had more and other distortions, and handed up to twice as many forms to r²SCAN. HSE06 relaxed the lowest of them and further starts, with the charge +2 or 0. Each charge's lowest state was then solved again, in every functional, with a free spin and a search for lower electronic states. A charge counts only if it stays at the defect. Its periodic images are removed by this study's own solution of Komsa and Pasquarello's model, with a Gaussian charge and a fitted dipole between layers of calculated permittivity, lined up at the far atoms. As a check, HSE06 relaxed each state again in a cell of twice the area, without that search. A layer's band edges are calculated apart, in the same functional on a k-mesh, and lined up by the potential at its inner atoms. They are the bulk material's, and lack a thin layer's confinement, though a monolayer's are those of the lone sheet. A crystal's have r²SCAN's shift from spin–orbit coupling, which nothing else has, and a glass's lie in the tails of its bands. No energy has vibrations or temperature.", "known_errors": "Against 10 measured levels of dangling bonds at Si and SiC under SiO₂, HSE06 was 0.58 eV off on average (28% of the gap). That failed our check, as it did no better between like cases than predicting no change. On Si its +1/0 levels were on average 0.31 eV too low (28%), and its 0/−1 levels 0.13 eV too high (12%). On SiC those of a C adatom over a second-layer C, which may not be the measured centre, were 2.01 eV too high (62%). Against 46 measured levels of main-group defects in bulk crystals, placed in the middle of such stacks' channels, HSE06 gave a value for 43, and was 0.13 eV off on average (7% of the gap). That missed our marks, but beat predicting no change between like cases. Against 24 measured levels of transition metals placed likewise, HSE06 was 0.18 eV off on average (13% of the gap). That passed our check. Against 9 measured levels in insulators, which are less surely assigned, HSE06 gave a value for 7, and was 0.54 eV off on average (8% of the insulator's calculated gap), mostly too low. That missed our marks, but beat predicting no change between like cases. Against 36 measured valence offsets at insulators, HSE06 was 0.73 eV off on average (36% of their size), mostly too low. That missed our marks, but beat predicting no change between like cases. HSE06's isotropic hyperfine couplings were a median of 22% from 9 measured ones. That missed our marks, but beat predicting no change between like cases. A 4×4 k-mesh moved r²SCAN's formation energies of seven defects by up to 0.03 eV (about 1%) in a stack on Si that is 12 Å wide, and a Si vacancy's by 0.18 eV (about 5%) in one of 11 Å. The search for forms had one round unless the method says two, and it can miss a lower one, above all in a glass. After one round, a harder search put some charge over 0.1 eV lower in r²SCAN in 18 of 70 random defects, by 0.55 eV on average (19% of those formation energies) and up to 1.3. After two, a third round did so in 8 of 50 others, by 0.47 eV on average (23% of those formation energies) and up to 1.0. A state with fewer than two unpaired electrons had our DFT code's light search for lower electronic states, and its standard one lowered none of 180 such states. In 139 defects, VASP's r²SCAN levels on the same structures differed by 0.02 eV on average (0.8% of the first layer's HSE06 gap).", "notes": ["In HSE06's charge +2 every held start rebonded, so that the defect left the site at which it was made, or spread into the glass.", "In a cell of twice the area, charge +2 relaxed to other bonds, which is part of its change there.", "No vacancy was annealed. An ionic glass can close up around an ionised one, so charge +2 may reach lower forms, which would raise its levels. In two bulk cells of amorphous IGZO, anneals gained 0.5 to 0.9 eV, though much of that may have been the glass's own ageing.", "None of the other charges that were tried gave HSE06 a deep level in that range. This cell can't show a shallow level."], "conventions": "Edges, levels and orbitals count from each functional's own valence edge of amorphous In₂O₃, where that layer comes nearest to the defect. A formation energy has the Fermi level there, and exchanges atoms with O₂ molecules. Atoms keep their numbers in the clean stack. The near atoms' places count from the defect's centre, with z across the layers. Each is at its periodic image nearest that, so a bond may cross the cell's edge. An IAO charge is an atom's charge in our DFT code's intrinsic atomic orbitals.", "the_site_in_the_clean_stack_in_HSE06": {"atoms": [{"atom": "O58", "bonds_angstrom": ["In 2.125", "In 2.180", "In 2.194", "In 2.269"], "bond_angles_degrees": [94.8, 98.4, 104.0, 105.3, 118.8, 130.7], "iao_charge": -0.81}], "distances_between_its_neighbours_angstrom": [3.22, 3.38, 3.46, 3.54, 3.72, 3.91]}, "band_edges_eV": {"HSE06": {"amorphous In₂O₃": {"valence": 0.0, "conduction": 2.04}, "amorphous HfO₂": {"valence": -0.08, "conduction": 5.47}}, "HISS": {"amorphous In₂O₃": {"valence": 0.0, "conduction": 2.96}, "amorphous HfO₂": {"valence": -0.11, "conduction": 6.25}}, "TASK": {"amorphous In₂O₃": {"valence": 0.0, "conduction": 2.02}, "amorphous HfO₂": {"valence": -0.09, "conduction": 5.23}}, "r²SCAN": {"amorphous In₂O₃": {"valence": 0.0, "conduction": 1.12}, "amorphous HfO₂": {"valence": -0.06, "conduction": 4.39}}}, "lowest held charges as the Fermi level rises through the gap of amorphous In₂O₃": {"HSE06": ["+2"], "HISS": ["+2"], "TASK": ["+2"], "r²SCAN": ["+2"]}, "charge_states": [{"charge": "+2", "formation_energy_eV": {"HSE06": -3.16, "HISS": -3.97}, "in_HSE06": {"net_spin_moment_mu_B": 0, "atoms": [{"atom": "In41", "bonds_angstrom": {"O75": 2.122, "O194": 2.126, "O99": 2.162, "O125": 2.18, "O69": 2.303}, "iao_charge": 1.24, "iao_charge_in_the_clean_stack": 1.23}, {"atom": "In39", "bonds_angstrom": {"O226": 2.039, "O125": 2.095, "O117": 2.132, "O109": 2.23, "O97": 2.319}, "iao_charge": 1.26, "iao_charge_in_the_clean_stack": 1.26}, {"atom": "In19", "bonds_angstrom": {"O92": 2.083, "O209": 2.105, "O125": 2.107, "O101": 2.12, "O213": 2.217}, "iao_charge": 1.22, "iao_charge_in_the_clean_stack": 1.22}, {"atom": "In32", "bonds_angstrom": {"O101": 2.111, "O109": 2.138, "O99": 2.191, "O83": 2.22, "O80": 2.229}, "iao_charge": 1.25, "iao_charge_in_the_clean_stack": 1.23}, {"atom": "In24", "bonds_angstrom": {"O107": 2.063, "O202": 2.105, "O84": 2.166, "O68": 2.166, "O174": 2.233}, "iao_charge": 1.23, "iao_charge_in_the_clean_stack": 1.22}, {"atom": "O61", "bonds_angstrom": {"In5": 2.113, "In7": 2.246, "In12": 2.297, "In51": 2.45}, "bond_angles_degrees": [90.3, 96.5, 100.3, 100.8, 119.1, 140.4], "iao_charge": -0.83, "iao_charge_in_the_clean_stack": -0.83}, {"atom": "In27", "bonds_angstrom": {"O66": 2.039, "O209": 2.054, "O114": 2.109, "O122": 2.145, "O213": 2.203}, "iao_charge": 1.2, "iao_charge_in_the_clean_stack": 1.18}, {"atom": "O125", "bonds_angstrom": {"In39": 2.095, "In19": 2.107, "In41": 2.18}, "bond_angles_degrees": [113.6, 119.3, 126.4], "iao_charge": -0.83, "iao_charge_in_the_clean_stack": -0.84}], "distances_across_the_defect_angstrom": {"In19–In32": 3.51, "In39–In19": 3.52, "In39–In32": 3.66, "In41–In19": 3.7, "In41–In32": 3.71, "In41–In39": 3.82}, "new_bonds_angstrom": {"In2–O216": 2.49, "In41–O125": 2.18, "In48–O57": 2.25, "In51–O61": 2.45, "Hf138–O215": 2.72}, "broken_bonds_angstrom": {"In24–O61": 3.03, "In27–O125": 4.21, "In36–O209": 3.11, "In48–O125": 4.28, "In51–O83": 2.61}, "largest_move_of_a_host_atom_angstrom": {"within 5 Å": 2.13, "beyond": 0.44}, "included_correction_for_periodic_images_eV": 0.1, "near_atoms_angstrom": {"O125": [-0.23, -0.45, 0.09], "In41": [1.4, -0.2], "In19": [0.36, -1.57, -1.6], "In39": [0.63, -1.12, 1.88], "O99": [0.54, 2.33, -0.7], "In32": [2.34, 1.1, -0.46], "O109": [2.47, 0.03, 1.38], "O101": [2.07, -0.37, -1.96], "O194": [-2.81, 0.79, 1.22], "O92": [-0.6, -0.87, -3.31], "O226": [-0.43, -0.32, 3.43], "O75": [-1.9, 1.98, -2.16], "O86": [-0.28, 2.86, 2.28], "O74": [-3.3, -0.61, -1.6], "O209": [-1.12, -3.03, -1.89], "O213": [1.27, -3.5, -1.0], "O117": [2.0, -2.75, 1.93], "O97": [-0.67, -2.92, 2.56], "O69": [-2.43, 3.35, 0.39], "O83": [2.99, 2.78, 0.83], "O80": [3.59, 2.14, -1.99], "In27": [-0.62, -4.58, -0.63], "In51": [3.63, 1.29, 2.86], "O114": [-0.86, 4.87, -2.04], "O122": [-2.76, -4.69, -0.54], "O66": [-0.4, -5.48, 1.18], "In12": [3.43, -0.15, 5.9], "O61": [4.37, 1.81, 5.14], "In7": [-4.61, 2.7, 4.71], "In5": [3.36, 3.63, 5.48], "O84": [-4.3, 2.2, 6.81], "O107": [3.54, 0.69, 7.84], "O202": [4.5, 3.97, 7.11], "In24": [4.96, 2.17, 8.09], "O174": [-4.54, 1.24, 9.46], "O68": [4.66, 3.35, 9.88]}}, "change of HSE06's formation energy in a cell of twice the area, eV": 0.1, "higher_forms_without_the_electronic_search": {"r²SCAN": [{"eV_higher": 0.04, "net_spin_moment_mu_B": 0, "new_bonds_angstrom": {"In41–O125": 2.18, "In48–O57": 2.26, "Hf138–O215": 2.53}, "broken_bonds_angstrom": {"In27–O125": 4.16, "In33–O184": 2.93, "In36–O209": 3.07, "In48–O125": 4.23}}]}}], "to_add_to_HSE06's_formation_energies_eV": {"with O from amorphous In₂O₃ that is in equilibrium with the element In": -2.47}, "charges_tried_and_not_held": {"HSE06": {"0": "an electron lay in the stack's own empty states, wholly or in part"}, "r²SCAN": {"0": "an electron lay in the stack's own empty states, wholly or in part"}}, "agreement_of_the_functionals": {"formation_energies_of_one_sign": "1 of 1"}, "run_times": ["r²SCAN relaxation in our DFT code, 7 runs (249 to 250 atoms): 114 to 940 s each on 16 vCPUs (AMD EPYC, AMD EPYC 9755, AMD EPYC 9R45, Intel Xeon Platinum 8375C, Intel Xeon Platinum 8488C).", "search of the defect's forms with the learned potential PET-MAD, 2 runs (249 atoms): 358 to 531 s each on 16 vCPUs (AMD EPYC).", "r²SCAN single point with a search for lower states in our DFT code, 2 runs (249 to 250 atoms): 163 to 342 s each on 32 vCPUs (AMD EPYC, Intel Xeon).", "r²SCAN rough single points on the proposed forms in our DFT code, 2 runs (249 atoms): 108 to 142 s each on 16 vCPUs (AMD EPYC, Intel Xeon).", "relaxations with a learned potential, and not DFT, 2 runs (249 atoms): 5 to 13 s each on one shared H100.", "r²SCAN relaxation in our DFT code, 3 runs (249 to 250 atoms): 15 to 20 s each on one H100.", "r²SCAN single point with a search for lower states in our DFT code (249 atoms): 17 s on one H100.", "HSE06 relaxation in our DFT code (250 atoms): 29 s on one H200.", "HSE06 single point with a search for lower states in our DFT code (250 atoms): 55 s on one H200.", "HSE06 relaxation in our DFT code, 3 runs (249 to 499 atoms): 25 to 68 s each on one H100.", "HSE06 single point with a search for lower states in our DFT code (249 atoms): 60 s on one H100.", "HISS single point with a search for lower states in our DFT code (249 atoms): 85 s on one H100.", "HISS single point with a search for lower states in our DFT code (250 atoms): 83 s on one H200.", "TASK single point with a search for lower states in our DFT code (249 atoms): 21 s on one H100.", "TASK single point with a search for lower states in our DFT code (250 atoms): 154 s on 32 vCPUs (AMD EPYC).", "HSE06 relaxation in our DFT code (500 atoms): 877 s on 60 vCPUs (Intel Xeon)."]}